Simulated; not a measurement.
{"material": "amorphous Ta₀.₈Y₀.₂O₁.₄N₀.₆ on GaN", "family": "amorphous insulators on GaN and silicon carbide", "design": {"channel": "GaN", "host": "Ta", "guest": "Y", "share": 0.2, "nitrogen": 0.3}, "what": "one periodic stack of amorphous Ta₀.₈Y₀.₂O₁.₄N₀.₆ and GaN(0001), with two interfaces", "formula": "Ga120Ta28Y7H18N143O55", "method": "Quenched from the melt with the learned potential PET-MAD, and partly relaxed in r²SCAN with the channel's inner planes held. The barriers use this stack's line-up, HSE06 edges for the channel, and dielectric-dependent PBE0 edges for the vibrating glass. The channel is two mirrored halves, whose backs are capped with hydrogen and face each other across a gap.", "check_against_measurements": {"summary": "Barriers for holes were compared with 18 photoemission values from three groups, mostly of simple oxides on GaN. A change of insulator within one group's values was 0.63 eV off, against 1.03 eV for predicting no change, but among the metal oxides alone it was hardly better than predicting no change. Barriers for electrons failed the same check (1.6 eV off, no better than no change), and oxynitrides, the interface's own dipole and the other properties are unchecked.", "properties": {"barrier for holes": {"bar": "missed, with an error in a change of 0.63 eV, where 0.5 was allowed and predicting no change gives 1.03", "least_change_taken_as_resolved": "0.65 eV"}}, "failed": {"barrier for electrons": "an error in a change of 1.63 eV, against a bar of 0.50 and 1.60 for predicting no change"}}, "known_limit": "Against 12 measured cases on GaN and SiC, ten of this method's conduction edges were within about 0.8 eV, as often high as low. MgO's was about 3 eV too low, and that of an oxide of Al and Ti 1.5 eV too high. So a change in the barrier for electrons between insulators was no better than predicting none.", "caveats": ["By our own rule, a cell is partly crystallised if its cations' strongest Bragg peak is over half a perfect crystal's. Glassy ones have 0.15 to 0.4 of it, and some lie between.", "The hybrid's gaps of these glasses can miss those of real films by about 2 eV either way. Silica's is 9.9 eV against a measured 8.9 (Afanas'ev and Stesmans, 2000), and MgO's barriers on GaN are 2.3 eV for holes and 0.1 for electrons, against a measured 1.2 and 2.8 (Supardan and colleagues, 2019)."], "against_photoemission": "This very pair wasn't compared. In the check's Ta₂O₅ on GaN, the insulator's conduction edge over the channel's valence edge is 0.78 eV above one group's measured value, and the barrier for holes is 0.44 eV above one group's measured value. Nitrogen moves the valence edge, and this design may miss by another amount.", "quench_ps": 13.8, "partly_crystallised": false, "strongest_bragg_peak_of_the_cations": 0.247, "barriers_ev": {"electrons": 0.115, "holes": 0.721}, "r2scan_gap_at_one_k_point_ev": 2.251, "largest_force_left_ev_angstrom": 0.037, "structure_from_learned_potential": {"lattice_angstrom": [[9.567, 5.524, 0.0], [-9.567, 5.524, 0.0], [0.0, 0.0, 47.308]], "sites_fractional": [["Ga", 0.0026, 0.5027, 0.5948], ["Ga", 0.1707, 0.8386, 0.5941], ["Ga", 0.0023, 0.0012, 0.592], ["Ga", 0.1697, 0.3348, 0.5913], ["Ga", 0.3372, 0.6701, 0.5935], ["Ga", 0.3401, 0.1691, 0.5929], ["Ga", 0.5035, 0.5008, 0.5914], ["Ga", 0.6693, 0.8364, 0.5939], ["Ga", 0.5054, 0.0028, 0.5932], ["Ga", 0.6717, 0.3381, 0.5926], ["Ga", 0.8392, 0.6697, 0.5932], ["Ga", 0.8364, 0.1694, 0.5922], ["N", 0.1696, 0.6699, 0.5805], ["N", 0.3384, 0.002, 0.5791], ["N", 0.1712, 0.1681, 0.58], ["N", 0.3369, 0.5036, 0.5791], ["N", 0.5026, 0.8346, 0.5795], ["N", 0.504, 0.3344, 0.5783], ["N", 0.6715, 0.6709, 0.5801], ["N", 0.8355, 0.0016, 0.5791], ["N", 0.6699, 0.1696, 0.5792], ["N", 0.8386, 0.5028, 0.5792], ["N", 0.0043, 0.8368, 0.5788], ["N", 0.0026, 0.3365, 0.5794], ["Ga", 0.1667, 0.6671, 0.5389], ["Ga", 0.3339, 1.0, 0.5384], ["Ga", 0.1675, 0.1665, 0.5382], ["Ga", 0.334, 0.501, 0.538], ["Ga", 0.5003, 0.8336, 0.5384], ["Ga", 0.5005, 0.3329, 0.5378], ["Ga", 0.668, 0.6678, 0.5385], ["Ga", 0.8333, 1.0, 0.5381], ["Ga", 0.6667, 0.1669, 0.5382], ["Ga", 0.8343, 0.5003, 0.5383], ["Ga", 0.0008, 0.8336, 0.5381], ["Ga", 0.9998, 0.3341, 0.5382], ["N", 0.0, 0.5, 0.5247], ["N", 0.1667, 0.8333, 0.5247], ["N", 0.0, 0.0, 0.5247], ["N", 0.1667, 0.3333, 0.5247], ["N", 0.3333, 0.6667, 0.5247], ["N", 0.3333, 0.1667, 0.5247], ["N", 0.5, 0.5, 0.5247], ["N", 0.6667, 0.8333, 0.5247], ["N", 0.5, 0.0, 0.5247], ["N", 0.6667, 0.3333, 0.5247], ["N", 0.8333, 0.6667, 0.5247], ["N", 0.8333, 0.1667, 0.5247], ["Ga", 0.0, 0.5, 0.4833], ["Ga", 0.1667, 0.8333, 0.4833], ["Ga", 0.0, 0.0, 0.4833], ["Ga", 0.1667, 0.3333, 0.4833], ["Ga", 0.3333, 0.6667, 0.4833], ["Ga", 0.3333, 0.1667, 0.4833], ["Ga", 0.5, 0.5, 0.4833], ["Ga", 0.6667, 0.8333, 0.4833], ["Ga", 0.5, 0.0, 0.4833], ["Ga", 0.6667, 0.3333, 0.4833], ["Ga", 0.8333, 0.6667, 0.4833], ["Ga", 0.8333, 0.1667, 0.4833], ["N", 0.1667, 0.6667, 0.4698], ["N", 0.3333, 1.0, 0.4698], ["N", 0.1667, 0.1667, 0.4698], ["N", 0.3333, 0.5, 0.4698], ["N", 0.5, 0.8333, 0.4698], ["N", 0.5, 0.3333, 0.4698], ["N", 0.6667, 0.6667, 0.4698], ["N", 0.8333, 1.0, 0.4698], ["N", 0.6667, 0.1667, 0.4698], ["N", 0.8333, 0.5, 0.4698], ["N", 0.0, 0.8333, 0.4698], ["N", 1.0, 0.3333, 0.4698], ["Ga", 0.1667, 0.6667, 0.4284], ["Ga", 0.3333, 1.0, 0.4284], ["Ga", 0.1667, 0.1667, 0.4284], ["Ga", 0.3333, 0.5, 0.4284], ["Ga", 0.5, 0.8333, 0.4284], ["Ga", 0.5, 0.3333, 0.4284], ["Ga", 0.6667, 0.6667, 0.4284], ["Ga", 0.8333, 1.0, 0.4284], ["Ga", 0.6667, 0.1667, 0.4284], ["Ga", 0.8333, 0.5, 0.4284], ["Ga", 0.0, 0.8333, 0.4284], ["Ga", 1.0, 0.3333, 0.4284], ["N", 0.0, 0.5, 0.4149], ["N", 0.1667, 0.8333, 0.4149], ["N", 0.0, 0.0, 0.4149], ["N", 0.1667, 0.3333, 0.4149], ["N", 0.3333, 0.6667, 0.4149], ["N", 0.3333, 0.1667, 0.4149], ["N", 0.5, 0.5, 0.4149], ["N", 0.6667, 0.8333, 0.4149], ["N", 0.5, 0.0, 0.4149], ["N", 0.6667, 0.3333, 0.4149], ["N", 0.8333, 0.6667, 0.4149], ["N", 0.8333, 0.1667, 0.4149], ["Ga", 0.0, 0.5, 0.3735], ["Ga", 0.1667, 0.8333, 0.3735], ["Ga", 0.0, 0.0, 0.3735], ["Ga", 0.1667, 0.3333, 0.3735], ["Ga", 0.3333, 0.6667, 0.3735], ["Ga", 0.3333, 0.1667, 0.3735], ["Ga", 0.5, 0.5, 0.3735], ["Ga", 0.6667, 0.8333, 0.3735], ["Ga", 0.5, 0.0, 0.3735], ["Ga", 0.6667, 0.3333, 0.3735], ["Ga", 0.8333, 0.6667, 0.3735], ["Ga", 0.8333, 0.1667, 0.3735], ["N", 0.1667, 0.6667, 0.36], ["N", 0.3333, 1.0, 0.36], ["N", 0.1667, 0.1667, 0.36], ["N", 0.3333, 0.5, 0.36], ["N", 0.5, 0.8333, 0.36], ["N", 0.5, 0.3333, 0.36], ["N", 0.6667, 0.6667, 0.36], ["N", 0.8333, 1.0, 0.36], ["N", 0.6667, 0.1667, 0.36], ["N", 0.8333, 0.5, 0.36], ["N", 0.0, 0.8333, 0.36], ["N", 1.0, 0.3333, 0.36], ["H", 0.3333, 1.0, 0.3384], ["H", 0.1667, 0.1667, 0.3384], ["H", 0.3333, 0.5, 0.3384], ["H", 0.5, 0.8333, 0.3384], ["H", 0.6667, 0.6667, 0.3384], ["H", 0.6667, 0.1667, 0.3384], ["H", 0.8333, 0.5, 0.3384], ["H", 0.0, 0.8333, 0.3384], ["H", 1.0, 0.3333, 0.3384], ["Ga", 0.0069, 0.5029, 0.001], ["Ga", 0.1697, 0.8343, 0.0002], ["Ga", 0.0024, 0.9997, 0.9997], ["Ga", 0.1692, 0.3317, 0.0012], ["Ga", 0.3387, 0.6692, 0.0003], ["Ga", 0.3377, 0.1678, 0.9995], ["Ga", 0.5, 0.4989, 0.0025], ["Ga", 0.6726, 0.8366, 0.9996], ["Ga", 0.508, 0.0033, 0.9984], ["Ga", 0.6687, 0.3343, 0.9968], ["Ga", 0.8359, 0.6668, 0.9997], ["Ga", 0.8388, 0.1728, 0.999], ["N", 0.1724, 0.6696, 0.0138], ["N", 0.3394, 0.0013, 0.0128], ["N", 0.1699, 0.1655, 0.0131], ["N", 0.3343, 0.5007, 0.0145], ["N", 0.5049, 0.8352, 0.0131], ["N", 0.5042, 0.3336, 0.0138], ["N", 0.6692, 0.6683, 0.013], ["N", 0.8374, 0.0036, 0.0131], ["N", 0.6701, 0.1711, 0.013], ["N", 0.8361, 0.4995, 0.0124], ["N", 0.0018, 0.8331, 0.0142], ["N", 0.0041, 0.3347, 0.0142], ["Ga", 0.1675, 0.6673, 0.055], ["Ga", 0.3346, 0.0002, 0.0543], ["Ga", 0.1672, 0.1661, 0.0547], ["Ga", 0.3332, 0.5003, 0.0553], ["Ga", 0.5008, 0.8341, 0.0545], ["Ga", 0.5011, 0.3326, 0.0548], ["Ga", 0.6677, 0.6677, 0.0548], ["Ga", 0.8341, 0.0008, 0.0544], ["Ga", 0.667, 0.1677, 0.0541], ["Ga", 0.833, 0.4994, 0.0542], ["Ga", 0.0003, 0.8333, 0.0549], ["Ga", 1.0, 0.333, 0.055], ["N", 0.0, 0.5, 0.0684], ["N", 0.1667, 0.8333, 0.0684], ["N", 0.0, 0.0, 0.0684], ["N", 0.1667, 0.3333, 0.0684], ["N", 0.3333, 0.6667, 0.0684], ["N", 0.3333, 0.1667, 0.0684], ["N", 0.5, 0.5, 0.0684], ["N", 0.6667, 0.8333, 0.0684], ["N", 0.5, 0.0, 0.0684], ["N", 0.6667, 0.3333, 0.0684], ["N", 0.8333, 0.6667, 0.0684], ["N", 0.8333, 0.1667, 0.0684], ["Ga", 0.0, 0.5, 0.1098], ["Ga", 0.1667, 0.8333, 0.1098], ["Ga", 0.0, 0.0, 0.1098], ["Ga", 0.1667, 0.3333, 0.1098], ["Ga", 0.3333, 0.6667, 0.1098], ["Ga", 0.3333, 0.1667, 0.1098], ["Ga", 0.5, 0.5, 0.1098], ["Ga", 0.6667, 0.8333, 0.1098], ["Ga", 0.5, 0.0, 0.1098], ["Ga", 0.6667, 0.3333, 0.1098], ["Ga", 0.8333, 0.6667, 0.1098], ["Ga", 0.8333, 0.1667, 0.1098], ["N", 0.1667, 0.6667, 0.1233], ["N", 0.3333, 1.0, 0.1233], ["N", 0.1667, 0.1667, 0.1233], ["N", 0.3333, 0.5, 0.1233], ["N", 0.5, 0.8333, 0.1233], ["N", 0.5, 0.3333, 0.1233], ["N", 0.6667, 0.6667, 0.1233], ["N", 0.8333, 1.0, 0.1233], ["N", 0.6667, 0.1667, 0.1233], ["N", 0.8333, 0.5, 0.1233], ["N", 0.0, 0.8333, 0.1233], ["N", 1.0, 0.3333, 0.1233], ["Ga", 0.1667, 0.6667, 0.1647], ["Ga", 0.3333, 1.0, 0.1647], ["Ga", 0.1667, 0.1667, 0.1647], ["Ga", 0.3333, 0.5, 0.1647], ["Ga", 0.5, 0.8333, 0.1647], ["Ga", 0.5, 0.3333, 0.1647], ["Ga", 0.6667, 0.6667, 0.1647], ["Ga", 0.8333, 1.0, 0.1647], ["Ga", 0.6667, 0.1667, 0.1647], ["Ga", 0.8333, 0.5, 0.1647], ["Ga", 0.0, 0.8333, 0.1647], ["Ga", 1.0, 0.3333, 0.1647], ["N", 0.0, 0.5, 0.1782], ["N", 0.1667, 0.8333, 0.1782], ["N", 0.0, 0.0, 0.1782], ["N", 0.1667, 0.3333, 0.1782], ["N", 0.3333, 0.6667, 0.1782], ["N", 0.3333, 0.1667, 0.1782], ["N", 0.5, 0.5, 0.1782], ["N", 0.6667, 0.8333, 0.1782], ["N", 0.5, 0.0, 0.1782], ["N", 0.6667, 0.3333, 0.1782], ["N", 0.8333, 0.6667, 0.1782], ["N", 0.8333, 0.1667, 0.1782], ["Ga", 0.0, 0.5, 0.2196], ["Ga", 0.1667, 0.8333, 0.2196], ["Ga", 0.0, 0.0, 0.2196], ["Ga", 0.1667, 0.3333, 0.2196], ["Ga", 0.3333, 0.6667, 0.2196], ["Ga", 0.3333, 0.1667, 0.2196], ["Ga", 0.5, 0.5, 0.2196], ["Ga", 0.6667, 0.8333, 0.2196], ["Ga", 0.5, 0.0, 0.2196], ["Ga", 0.6667, 0.3333, 0.2196], ["Ga", 0.8333, 0.6667, 0.2196], ["Ga", 0.8333, 0.1667, 0.2196], ["N", 0.1667, 0.6667, 0.2331], ["N", 0.3333, 1.0, 0.2331], ["N", 0.1667, 0.1667, 0.2331], ["N", 0.3333, 0.5, 0.2331], ["N", 0.5, 0.8333, 0.2331], ["N", 0.5, 0.3333, 0.2331], ["N", 0.6667, 0.6667, 0.2331], ["N", 0.8333, 1.0, 0.2331], ["N", 0.6667, 0.1667, 0.2331], ["N", 0.8333, 0.5, 0.2331], ["N", 0.0, 0.8333, 0.2331], ["N", 1.0, 0.3333, 0.2331], ["H", 0.3333, 1.0, 0.2547], ["H", 0.1667, 0.1667, 0.2547], ["H", 0.3333, 0.5, 0.2547], ["H", 0.5, 0.8333, 0.2547], ["H", 0.6667, 0.6667, 0.2547], ["H", 0.6667, 0.1667, 0.2547], ["H", 0.8333, 0.5, 0.2547], ["H", 0.0, 0.8333, 0.2547], ["H", 1.0, 0.3333, 0.2547], ["N", 0.508, 0.0051, 0.634], ["O", 0.7021, 0.1486, 0.7338], ["Ta", 0.6244, 0.0987, 0.7681], ["Ta", 0.5308, 0.365, 0.6565], ["N", 0.5238, 0.693, 0.6865], ["Ta", 0.4601, 0.8306, 0.8702], ["O", 0.1738, 0.3384, 0.9616], ["N", 0.1302, 0.8673, 0.8009], ["N", 0.3056, 0.2536, 0.7819], ["O", 0.7337, 0.1612, 0.9056], ["N", 0.3427, 0.6625, 0.6354], ["Ta", 0.1845, 0.1838, 0.6885], ["O", 0.0695, 0.8006, 0.8506], ["O", 0.8238, 0.1543, 0.6313], ["O", 0.7513, 0.1024, 0.7957], ["O", 0.8892, 0.9059, 0.8437], ["N", 0.6815, 0.521, 0.6778], ["N", 0.5153, 0.1829, 0.6753], ["N", 0.2283, 0.0993, 0.8495], ["Ta", 0.6575, 0.6725, 0.775], ["O", 0.1208, 0.7327, 0.747], ["N", 0.6664, 0.3555, 0.9558], ["N", 0.3204, 0.8407, 0.8948], ["O", 0.5945, 0.883, 0.9023], ["O", 0.1895, 0.4063, 0.7683], ["Ta", 0.0092, 0.8289, 0.6565], ["O", 0.9872, 0.658, 0.9135], ["Ta", 0.3551, 0.0116, 0.6542], ["Ta", 0.0974, 0.1636, 0.7632], ["Y", 0.8571, 0.3696, 0.9334], ["O", 0.8967, 0.1524, 0.8502], ["O", 0.1329, 0.6085, 0.7959], ["O", 0.7118, 0.8352, 0.7943], ["Ta", 0.4145, 0.2349, 0.751], ["Y", 0.3669, 0.4958, 0.7177], ["O", 0.9775, 0.991, 0.6314], ["O", 0.3549, 0.3406, 0.6769], ["O", 0.3662, 0.844, 0.8329], ["Ta", 0.1357, 0.544, 0.7575], ["Ta", 0.1867, 0.4872, 0.9422], ["O", 0.2782, 0.4428, 0.8267], ["N", 0.2168, 0.2264, 0.7269], ["O", 0.059, 0.4294, 0.9099], ["Ta", 0.696, 0.6916, 0.694], ["O", 0.825, 0.3421, 0.6788], ["Ta", 0.0736, 0.9712, 0.8292], ["Ta", 0.6716, 0.1878, 0.6569], ["O", 0.8637, 0.0019, 0.9072], ["N", 0.1838, 0.8806, 0.6333], ["Ta", 0.1236, 0.7738, 0.8888], ["O", 0.0468, 0.9703, 0.7511], ["Ta", 0.1787, 0.7371, 0.8258], ["Y", 0.8987, 0.2459, 0.7102], ["Y", 0.3535, 0.9977, 0.9364], ["O", 0.5647, 0.5209, 0.8015], ["Ta", 0.8312, 0.9983, 0.6545], ["Ta", 0.1725, 0.491, 0.6505], ["Ta", 0.0066, 0.8306, 0.9432], ["O", 0.1853, 0.0178, 0.6794], ["Ta", 0.2322, 0.1313, 0.889], ["N", 0.1632, 0.8424, 0.9603], ["Ta", 0.7793, 0.0527, 0.882], ["O", 0.3262, 0.5299, 0.9133], ["O", 0.4874, 0.4873, 0.9632], ["O", 0.5079, 0.4726, 0.6291], ["O", 0.3687, 0.1746, 0.6319], ["N", 0.5304, 0.0001, 0.958], ["O", 0.0002, 0.978, 0.9609], ["O", 0.3603, 0.1802, 0.9604], ["N", 0.0156, 0.5015, 0.6358], ["O", 0.1734, 0.257, 0.8901], ["O", 0.8421, 0.6799, 0.7758], ["Ta", 0.5114, 0.3559, 0.9399], ["O", 0.2805, 0.6357, 0.7316], ["O", 0.6975, 0.7023, 0.7344], ["O", 0.1715, 0.4428, 0.6883], ["N", 0.9951, 0.6852, 0.681], ["O", 0.3801, 0.8746, 0.6807], ["O", 0.9524, 0.1693, 0.7481], ["O", 0.4083, 0.1991, 0.9077], ["O", 0.6472, 0.9442, 0.8497], ["O", 0.719, 0.0519, 0.6789], ["O", 0.5756, 0.4979, 0.9127], ["O", 0.6761, 0.8473, 0.9592], ["O", 0.131, 0.6177, 0.8575], ["O", 0.48, 0.9217, 0.7617], ["Ta", 0.4923, 0.8051, 0.6574], ["Ta", 0.8278, 0.0132, 0.8195], ["N", 0.6815, 0.3439, 0.633], ["O", 0.5561, 0.2244, 0.7733], ["O", 0.458, 0.5959, 0.7647], ["O", 0.5006, 0.4032, 0.7324], ["N", 0.1238, 0.9393, 0.9055], ["Ta", 0.3639, 0.4415, 0.7944], ["Ta", 0.0281, 0.8088, 0.7669], ["Ta", 0.6941, 0.0179, 0.942], ["O", 0.4136, 0.6546, 0.8651], ["O", 0.0031, 0.1549, 0.6806], ["O", 0.1708, 0.3475, 0.6304], ["N", 0.8801, 0.6753, 0.6321], ["N", 0.662, 0.8563, 0.6345], ["N", 0.8507, 0.8557, 0.6785], ["Ta", 0.871, 0.5289, 0.6592], ["O", 0.3401, 0.6497, 0.9608], ["O", 0.0343, 0.5007, 0.9619], ["O", 0.8476, 0.6822, 0.9606], ["Y", 0.3362, 0.8646, 0.7261], ["Y", 0.2071, 0.4575, 0.8734], ["Y", 0.5337, 0.6553, 0.9315], ["N", 0.8325, 0.1806, 0.9593], ["N", 0.0104, 0.0729, 0.8018], ["O", 0.9773, 0.4338, 0.739], ["O", 0.3497, 0.0639, 0.733]]}, "structure_after_r2scan": {"lattice_angstrom": [[9.567, 5.524, 0.0], [-9.567, 5.524, 0.0], [0.0, 0.0, 47.308]], "sites_fractional": [["Ga", 0.998, 0.4995, 0.5951], ["Ga", 0.166, 0.8361, 0.5943], ["Ga", 0.9972, 0.9983, 0.5922], ["Ga", 0.1658, 0.3322, 0.5913], ["Ga", 0.3323, 0.6664, 0.5936], ["Ga", 0.3359, 0.1671, 0.5927], ["Ga", 0.4993, 0.498, 0.5917], ["Ga", 0.6638, 0.8332, 0.5942], ["Ga", 0.5008, 0.0, 0.5931], ["Ga", 0.6675, 0.3355, 0.593], ["Ga", 0.8352, 0.6667, 0.5936], ["Ga", 0.8323, 0.1666, 0.5925], ["N", 0.1654, 0.6674, 0.5808], ["N", 0.3342, 0.9999, 0.5793], ["N", 0.1667, 0.1652, 0.5801], ["N", 0.333, 0.5008, 0.5793], ["N", 0.4979, 0.8316, 0.5797], ["N", 0.5006, 0.3323, 0.5785], ["N", 0.6676, 0.6682, 0.5805], ["N", 0.8307, 0.9987, 0.5793], ["N", 0.6662, 0.1673, 0.5794], ["N", 0.8348, 0.5003, 0.5795], ["N", 1.0, 0.8342, 0.5792], ["N", 0.9988, 0.3337, 0.5795], ["Ga", 0.1662, 0.6669, 0.539], ["Ga", 0.3333, 0.9996, 0.5384], ["Ga", 0.1669, 0.1662, 0.5382], ["Ga", 0.3336, 0.5008, 0.538], ["Ga", 0.4997, 0.8331, 0.5384], ["Ga", 0.5004, 0.3329, 0.5378], ["Ga", 0.6675, 0.6675, 0.5387], ["Ga", 0.8326, 0.9996, 0.5382], ["Ga", 0.6663, 0.1668, 0.5383], ["Ga", 0.8339, 0.5001, 0.5384], ["Ga", 0.0002, 0.8332, 0.5383], ["Ga", 0.9993, 0.3338, 0.5383], ["N", 0.0, 0.5, 0.5247], ["N", 0.1667, 0.8333, 0.5247], ["N", 0.0, 0.0, 0.5247], ["N", 0.1667, 0.3333, 0.5247], ["N", 0.3333, 0.6667, 0.5247], ["N", 0.3333, 0.1667, 0.5247], ["N", 0.5, 0.5, 0.5247], ["N", 0.6667, 0.8333, 0.5247], ["N", 0.5, 0.0, 0.5247], ["N", 0.6667, 0.3333, 0.5247], ["N", 0.8333, 0.6667, 0.5247], ["N", 0.8333, 0.1667, 0.5247], ["Ga", 0.0, 0.5, 0.4833], ["Ga", 0.1667, 0.8333, 0.4833], ["Ga", 0.0, 0.0, 0.4833], ["Ga", 0.1667, 0.3333, 0.4833], ["Ga", 0.3333, 0.6667, 0.4833], ["Ga", 0.3333, 0.1667, 0.4833], ["Ga", 0.5, 0.5, 0.4833], ["Ga", 0.6667, 0.8333, 0.4833], ["Ga", 0.5, 0.0, 0.4833], ["Ga", 0.6667, 0.3333, 0.4833], ["Ga", 0.8333, 0.6667, 0.4833], ["Ga", 0.8333, 0.1667, 0.4833], ["N", 0.1667, 0.6667, 0.4698], ["N", 0.3333, 1.0, 0.4698], ["N", 0.1667, 0.1667, 0.4698], ["N", 0.3333, 0.5, 0.4698], ["N", 0.5, 0.8333, 0.4698], ["N", 0.5, 0.3333, 0.4698], ["N", 0.6667, 0.6667, 0.4698], ["N", 0.8333, 1.0, 0.4698], ["N", 0.6667, 0.1667, 0.4698], ["N", 0.8333, 0.5, 0.4698], ["N", 0.0, 0.8333, 0.4698], ["N", 1.0, 0.3333, 0.4698], ["Ga", 0.1667, 0.6667, 0.4284], ["Ga", 0.3333, 1.0, 0.4284], ["Ga", 0.1667, 0.1667, 0.4284], ["Ga", 0.3333, 0.5, 0.4284], ["Ga", 0.5, 0.8333, 0.4284], ["Ga", 0.5, 0.3333, 0.4284], ["Ga", 0.6667, 0.6667, 0.4284], ["Ga", 0.8333, 1.0, 0.4284], ["Ga", 0.6667, 0.1667, 0.4284], ["Ga", 0.8333, 0.5, 0.4284], ["Ga", 0.0, 0.8333, 0.4284], ["Ga", 1.0, 0.3333, 0.4284], ["N", 0.0, 0.5, 0.4149], ["N", 0.1667, 0.8333, 0.4149], ["N", 0.0, 0.0, 0.4149], ["N", 0.1667, 0.3333, 0.4149], ["N", 0.3333, 0.6667, 0.4149], ["N", 0.3333, 0.1667, 0.4149], ["N", 0.5, 0.5, 0.4149], ["N", 0.6667, 0.8333, 0.4149], ["N", 0.5, 0.0, 0.4149], ["N", 0.6667, 0.3333, 0.4149], ["N", 0.8333, 0.6667, 0.4149], ["N", 0.8333, 0.1667, 0.4149], ["Ga", 0.0, 0.5, 0.3735], ["Ga", 0.1667, 0.8333, 0.3735], ["Ga", 0.0, 0.0, 0.3735], ["Ga", 0.1667, 0.3333, 0.3735], ["Ga", 0.3333, 0.6667, 0.3735], ["Ga", 0.3333, 0.1667, 0.3735], ["Ga", 0.5, 0.5, 0.3735], ["Ga", 0.6667, 0.8333, 0.3735], ["Ga", 0.5, 0.0, 0.3735], ["Ga", 0.6667, 0.3333, 0.3735], ["Ga", 0.8333, 0.6667, 0.3735], ["Ga", 0.8333, 0.1667, 0.3735], ["N", 0.1667, 0.6667, 0.36], ["N", 0.3333, 1.0, 0.36], ["N", 0.1667, 0.1667, 0.36], ["N", 0.3333, 0.5, 0.36], ["N", 0.5, 0.8333, 0.36], ["N", 0.5, 0.3333, 0.36], ["N", 0.6667, 0.6667, 0.36], ["N", 0.8333, 1.0, 0.36], ["N", 0.6667, 0.1667, 0.36], ["N", 0.8333, 0.5, 0.36], ["N", 0.0, 0.8333, 0.36], ["N", 1.0, 0.3333, 0.36], ["H", 0.3333, 1.0, 0.3384], ["H", 0.1667, 0.1667, 0.3384], ["H", 0.3333, 0.5, 0.3384], ["H", 0.5, 0.8333, 0.3384], ["H", 0.6667, 0.6667, 0.3384], ["H", 0.6667, 0.1667, 0.3384], ["H", 0.8333, 0.5, 0.3384], ["H", 0.0, 0.8333, 0.3384], ["H", 1.0, 0.3333, 0.3384], ["Ga", 0.0029, 0.5006, 0.0011], ["Ga", 0.1659, 0.8336, 0.0003], ["Ga", 0.9992, 0.9993, 0.0002], ["Ga", 0.1661, 0.3308, 0.0015], ["Ga", 0.3349, 0.6674, 0.0004], ["Ga", 0.3348, 0.1668, 0.9997], ["Ga", 0.4971, 0.4976, 0.0022], ["Ga", 0.668, 0.8342, 0.9997], ["Ga", 0.5035, 0.002, 0.9988], ["Ga", 0.6655, 0.3332, 0.997], ["Ga", 0.833, 0.6668, 0.9996], ["Ga", 0.834, 0.1697, 0.9995], ["N", 0.1688, 0.6682, 0.0137], ["N", 0.3357, 0.0005, 0.0131], ["N", 0.1676, 0.165, 0.0133], ["N", 0.3319, 0.4996, 0.0144], ["N", 0.5012, 0.8335, 0.0132], ["N", 0.5015, 0.3329, 0.0137], ["N", 0.6659, 0.6669, 0.0131], ["N", 0.8333, 0.001, 0.0133], ["N", 0.6666, 0.17, 0.0133], ["N", 0.8333, 0.4992, 0.0123], ["N", 0.9986, 0.8326, 0.0144], ["N", 0.0006, 0.3328, 0.0143], ["Ga", 0.1671, 0.6672, 0.0549], ["Ga", 0.3341, 0.0002, 0.0544], ["Ga", 0.1669, 0.1661, 0.0548], ["Ga", 0.333, 0.5002, 0.0553], ["Ga", 0.5003, 0.8338, 0.0546], ["Ga", 0.5008, 0.3326, 0.0547], ["Ga", 0.6672, 0.6674, 0.0547], ["Ga", 0.8334, 0.0004, 0.0546], ["Ga", 0.6664, 0.1675, 0.0542], ["Ga", 0.8325, 0.4994, 0.0542], ["Ga", 0.9998, 0.8332, 0.055], ["Ga", 0.9996, 0.3328, 0.0551], ["N", 0.0, 0.5, 0.0684], ["N", 0.1667, 0.8333, 0.0684], ["N", 0.0, 0.0, 0.0684], ["N", 0.1667, 0.3333, 0.0684], ["N", 0.3333, 0.6667, 0.0684], ["N", 0.3333, 0.1667, 0.0684], ["N", 0.5, 0.5, 0.0684], ["N", 0.6667, 0.8333, 0.0684], ["N", 0.5, 0.0, 0.0684], ["N", 0.6667, 0.3333, 0.0684], ["N", 0.8333, 0.6667, 0.0684], ["N", 0.8333, 0.1667, 0.0684], ["Ga", 0.0, 0.5, 0.1098], ["Ga", 0.1667, 0.8333, 0.1098], ["Ga", 0.0, 0.0, 0.1098], ["Ga", 0.1667, 0.3333, 0.1098], ["Ga", 0.3333, 0.6667, 0.1098], ["Ga", 0.3333, 0.1667, 0.1098], ["Ga", 0.5, 0.5, 0.1098], ["Ga", 0.6667, 0.8333, 0.1098], ["Ga", 0.5, 0.0, 0.1098], ["Ga", 0.6667, 0.3333, 0.1098], ["Ga", 0.8333, 0.6667, 0.1098], ["Ga", 0.8333, 0.1667, 0.1098], ["N", 0.1667, 0.6667, 0.1233], ["N", 0.3333, 1.0, 0.1233], ["N", 0.1667, 0.1667, 0.1233], ["N", 0.3333, 0.5, 0.1233], ["N", 0.5, 0.8333, 0.1233], ["N", 0.5, 0.3333, 0.1233], ["N", 0.6667, 0.6667, 0.1233], ["N", 0.8333, 1.0, 0.1233], ["N", 0.6667, 0.1667, 0.1233], ["N", 0.8333, 0.5, 0.1233], ["N", 0.0, 0.8333, 0.1233], ["N", 1.0, 0.3333, 0.1233], ["Ga", 0.1667, 0.6667, 0.1647], ["Ga", 0.3333, 1.0, 0.1647], ["Ga", 0.1667, 0.1667, 0.1647], ["Ga", 0.3333, 0.5, 0.1647], ["Ga", 0.5, 0.8333, 0.1647], ["Ga", 0.5, 0.3333, 0.1647], ["Ga", 0.6667, 0.6667, 0.1647], ["Ga", 0.8333, 1.0, 0.1647], ["Ga", 0.6667, 0.1667, 0.1647], ["Ga", 0.8333, 0.5, 0.1647], ["Ga", 0.0, 0.8333, 0.1647], ["Ga", 1.0, 0.3333, 0.1647], ["N", 0.0, 0.5, 0.1782], ["N", 0.1667, 0.8333, 0.1782], ["N", 0.0, 0.0, 0.1782], ["N", 0.1667, 0.3333, 0.1782], ["N", 0.3333, 0.6667, 0.1782], ["N", 0.3333, 0.1667, 0.1782], ["N", 0.5, 0.5, 0.1782], ["N", 0.6667, 0.8333, 0.1782], ["N", 0.5, 0.0, 0.1782], ["N", 0.6667, 0.3333, 0.1782], ["N", 0.8333, 0.6667, 0.1782], ["N", 0.8333, 0.1667, 0.1782], ["Ga", 0.0, 0.5, 0.2196], ["Ga", 0.1667, 0.8333, 0.2196], ["Ga", 0.0, 0.0, 0.2196], ["Ga", 0.1667, 0.3333, 0.2196], ["Ga", 0.3333, 0.6667, 0.2196], ["Ga", 0.3333, 0.1667, 0.2196], ["Ga", 0.5, 0.5, 0.2196], ["Ga", 0.6667, 0.8333, 0.2196], ["Ga", 0.5, 0.0, 0.2196], ["Ga", 0.6667, 0.3333, 0.2196], ["Ga", 0.8333, 0.6667, 0.2196], ["Ga", 0.8333, 0.1667, 0.2196], ["N", 0.1667, 0.6667, 0.2331], ["N", 0.3333, 1.0, 0.2331], ["N", 0.1667, 0.1667, 0.2331], ["N", 0.3333, 0.5, 0.2331], ["N", 0.5, 0.8333, 0.2331], ["N", 0.5, 0.3333, 0.2331], ["N", 0.6667, 0.6667, 0.2331], ["N", 0.8333, 1.0, 0.2331], ["N", 0.6667, 0.1667, 0.2331], ["N", 0.8333, 0.5, 0.2331], ["N", 0.0, 0.8333, 0.2331], ["N", 1.0, 0.3333, 0.2331], ["H", 0.3333, 1.0, 0.2547], ["H", 0.1667, 0.1667, 0.2547], ["H", 0.3333, 0.5, 0.2547], ["H", 0.5, 0.8333, 0.2547], ["H", 0.6667, 0.6667, 0.2547], ["H", 0.6667, 0.1667, 0.2547], ["H", 0.8333, 0.5, 0.2547], ["H", 0.0, 0.8333, 0.2547], ["H", 1.0, 0.3333, 0.2547], ["N", 0.4985, 0.9992, 0.634], ["O", 0.6834, 0.1468, 0.7336], ["Ta", 0.5991, 0.0879, 0.7671], ["Ta", 0.5187, 0.3587, 0.6565], ["N", 0.5086, 0.6845, 0.6871], ["Ta", 0.4374, 0.8179, 0.8691], ["O", 0.1672, 0.3359, 0.9621], ["N", 0.1015, 0.8533, 0.801], ["N", 0.2755, 0.2358, 0.7822], ["O", 0.7277, 0.1414, 0.9059], ["N", 0.33, 0.6552, 0.6356], ["Ta", 0.1706, 0.1761, 0.6883], ["O", 0.0474, 0.7911, 0.8511], ["O", 0.8138, 0.1484, 0.6315], ["O", 0.7216, 0.0882, 0.7956], ["O", 0.8648, 0.8958, 0.8443], ["N", 0.6671, 0.5108, 0.6787], ["N", 0.5041, 0.1744, 0.6754], ["N", 0.2035, 0.0895, 0.8496], ["Ta", 0.6324, 0.6567, 0.7753], ["O", 0.0979, 0.7196, 0.7475], ["N", 0.6601, 0.3497, 0.9559], ["N", 0.3048, 0.8296, 0.8954], ["O", 0.5751, 0.8662, 0.9016], ["O", 0.1705, 0.4006, 0.7682], ["Ta", 0.997, 0.8218, 0.6571], ["O", 0.9772, 0.6492, 0.9145], ["Ta", 0.3453, 0.0056, 0.6535], ["Ta", 0.0711, 0.1417, 0.7628], ["Y", 0.848, 0.3578, 0.933], ["O", 0.8701, 0.136, 0.8498], ["O", 0.107, 0.5953, 0.7963], ["O", 0.6888, 0.8198, 0.7951], ["Ta", 0.3871, 0.2215, 0.7511], ["Y", 0.3503, 0.4914, 0.7181], ["O", 0.9661, 0.9847, 0.6316], ["O", 0.3456, 0.3327, 0.6783], ["O", 0.3415, 0.8341, 0.8329], ["Ta", 0.1132, 0.5349, 0.7574], ["Ta", 0.1788, 0.4826, 0.9423], ["O", 0.2528, 0.4249, 0.8269], ["N", 0.197, 0.2103, 0.7273], ["O", 0.0485, 0.4238, 0.91], ["Ta", 0.6817, 0.6832, 0.6942], ["O", 0.8116, 0.3362, 0.6791], ["Ta", 0.0478, 0.9586, 0.8297], ["Ta", 0.6608, 0.1805, 0.6567], ["O", 0.8469, 0.9678, 0.9059], ["N", 0.1714, 0.8743, 0.6338], ["Ta", 0.1072, 0.7608, 0.8888], ["O", 0.0151, 0.9508, 0.7505], ["Ta", 0.153, 0.7262, 0.8257], ["Y", 0.8806, 0.2348, 0.7103], ["Y", 0.3418, 0.9905, 0.9355], ["O", 0.5365, 0.5043, 0.8012], ["Ta", 0.8195, 0.9902, 0.6546], ["Ta", 0.1604, 0.4831, 0.6507], ["Ta", 0.9984, 0.8335, 0.9432], ["O", 0.1715, 0.0107, 0.6797], ["Ta", 0.2173, 0.1231, 0.8891], ["N", 0.1536, 0.8434, 0.9607], ["Ta", 0.7617, 0.0238, 0.8818], ["O", 0.3157, 0.521, 0.9132], ["O", 0.4831, 0.4824, 0.963], ["O", 0.496, 0.4681, 0.6296], ["O", 0.3587, 0.1696, 0.632], ["N", 0.5178, 0.9946, 0.9585], ["O", 0.9944, 0.9803, 0.9614], ["O", 0.3551, 0.1777, 0.9605], ["N", 0.0041, 0.4939, 0.6362], ["O", 0.1563, 0.2464, 0.8923], ["O", 0.816, 0.6609, 0.777], ["Ta", 0.5052, 0.3495, 0.9397], ["O", 0.2594, 0.6265, 0.7316], ["O", 0.6791, 0.6896, 0.7343], ["O", 0.1575, 0.4325, 0.6886], ["N", 0.9833, 0.679, 0.6816], ["O", 0.3677, 0.8659, 0.6802], ["O", 0.9305, 0.1593, 0.749], ["O", 0.396, 0.1902, 0.9069], ["O", 0.6251, 0.9248, 0.8493], ["O", 0.7095, 0.0467, 0.6792], ["O", 0.5666, 0.4899, 0.9122], ["O", 0.6624, 0.84, 0.9594], ["O", 0.1094, 0.6105, 0.8585], ["O", 0.4592, 0.9096, 0.76], ["Ta", 0.4793, 0.795, 0.6575], ["Ta", 0.8013, 0.0009, 0.8185], ["N", 0.672, 0.3395, 0.6335], ["O", 0.5255, 0.2071, 0.7743], ["O", 0.4363, 0.588, 0.765], ["O", 0.4783, 0.3945, 0.7344], ["N", 0.113, 0.932, 0.9058], ["Ta", 0.3356, 0.4263, 0.7939], ["Ta", 0.9996, 0.7912, 0.7669], ["Ta", 0.6793, 0.01, 0.9422], ["O", 0.3908, 0.6415, 0.8644], ["O", 0.989, 0.1463, 0.6807], ["O", 0.1628, 0.3426, 0.6306], ["N", 0.8689, 0.6685, 0.6328], ["N", 0.6499, 0.8489, 0.6348], ["N", 0.838, 0.849, 0.679], ["Ta", 0.8579, 0.5223, 0.6598], ["O", 0.3292, 0.644, 0.961], ["O", 0.0226, 0.4906, 0.962], ["O", 0.8388, 0.6851, 0.9607], ["Y", 0.3122, 0.8515, 0.7252], ["Y", 0.1892, 0.4451, 0.8736], ["Y", 0.5262, 0.6482, 0.9299], ["N", 0.8197, 0.169, 0.9599], ["N", 0.9844, 0.0576, 0.8016], ["O", 0.9557, 0.4213, 0.7392], ["O", 0.3264, 0.0499, 0.7334]]}, "definitions": "The barrier for holes is the channel's valence edge less the insulator's, and that for electrons is the insulator's conduction edge less the channel's. By our own rule, the glass's valence edge passes over one filled level for every 20 anions, which in oxides usually puts it 0.2 to 0.7 eV under the highest, and with nitrogen can put it further. Its conduction edge passes over up to as many empty levels that are spread over fewer than ten atoms.", "run_times": ["r²SCAN and HSE06 on the channel's crystal (4 atoms): 11 s on 16 vCPUs (Intel Xeon).", "melt, quench and vibrations of the glass with PET-MAD, 6 runs (105 atoms): 1,091 to 4,644 s each on 4 vCPUs (AMD EPYC, Intel Xeon).", "r²SCAN relaxation of the glass in the DFT code, 6 runs (105 atoms): 288 to 710 s each on 16 vCPUs (Intel Xeon).", "levels of the glass in the DFT code, once with HSE06 and twice with dielectric-dependent PBE0, 6 runs (105 atoms): 411 to 767 s each on 16 vCPUs (Intel Xeon).", "melt and quench of the insulator on the channel with PET-MAD, 10 runs (281 atoms): 722 to 2,167 s each on 16 vCPUs (AMD EPYC, Intel Xeon).", "r²SCAN relaxation of the stack in the DFT code, 10 runs (371 atoms): 371 to 857 s each on 16 vCPUs (Intel Xeon)."]}